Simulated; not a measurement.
{"formula": "As2Se3", "space_group": "C2/m", "property": "refractive index and optical absorption", "method": {"name": "r²SCAN+rVV10 by independent particles, moved to HSE06's gap, without excitons, local fields, phonons or spin–orbit coupling", "program": "dft", "known_error": "In our tests on 54 crystals with direct gaps over 1.2 eV, it missed the refractive index measured below the gap by 3% on average, while Abbe numbers were about a quarter too high, and absorption near the edge was often only half the measured."}, "notes": ["Local fields would lower the index and the absorption most for light polarised perpendicular to its chains.", "The onsets share the error of HSE06's gap. In our tests on 150 semiconductors to which it gave 1 to 4 eV, HSE06 missed the measured gap by 0.3 eV on average, and was up to about 1 eV too narrow in ionic ones.", "Coordinates of k are in the reciprocal axes of the conventional cell.", "The remaining notes are on the crystal's structure and ground state.", "The measured crystal that matches it was made under high pressure, and may be only metastable at normal pressure.", "A real form can lie above another if it is made at high pressure or temperature. DFT can also misrank two forms, as r²SCAN puts rutile above anatase, and hcp Co above bcc."], "caution": "The crystal's structure or ground state is in some doubt; see the notes after the results.", "structure": {"cell": {"a": 13.679, "b": 3.734, "c": 9.502, "beta": 94.74}, "sites": [["As", "4i", 0.1154, 0, 0.4328], ["As", "4i", 0.2955, 0, 0.8623], ["Se", "4i", 0.1309, 0, 0.9661], ["Se", "4i", 0.2728, 0, 0.3346], ["Se", "4i", 0.4665, 0, 0.7111]], "relaxed_in": "r²SCAN+rVV10", "starting_structure": "a measured one from the Crystallography Open Database"}, "values": {"refractive_index_at_long_wavelengths": 4.19, "electronic_permittivity": 17.6, "refractive_index_at_589_nm": 4.95, "refractive_index_at_589_nm_by_polarisation": {"at 10° from a": 4.2, "along b": 5.49, "at 15° from c": 5.23}, "birefringence_at_long_wavelengths": 0.832, "birefringence_at_589_nm": 1.288, "abbe_number": null, "onset_of_direct_absorption_at_1_per_μm_eV": 1.14, "onset_above_band_gap_eV": 0.08, "onset_of_direct_absorption_at_10_per_μm_eV": 1.62, "direct_absorption_at_589_nm_per_μm": 36, "efficiency_of_an_ideal_solar_cell_0.5_μm_thick_by_direct_absorption_percent": 29.9}, "measured": ["Measured on As2Se3 (phase not stated): electronic permittivity 8.8 (along c, 300 K).", "Measured on As2Se3 (amorphous): refractive index 2.7789 (at 10000 nm).", "Measured on As2Se3 (amorphous): refractive index 2.7728 (at 12000 nm).", "Measured on As2Se3 (amorphous): refractive index 2.83.", "Measured on As2Se3 (amorphous): refractive index 2.8014 (at 3000 nm, 298 K)."], "ground_state": {"method": "r²SCAN+rVV10", "program": "dft", "energy_above_hull_meV_per_atom": 14, "magnetic_order": "none"}, "notes_on_the_results": {"notes": ["Every transition is moved up by 0.34 eV, which makes the least direct gap 1.14 eV, as in HSE06. The band gap in HSE06 is 1.06 eV, and without phonons nothing is absorbed between the two.", "The transition across r²SCAN+rVV10's least direct gap, at a point near k = (0.11, 0, 0.29), is allowed: its Kane energy 2|p|²/m is 1.6 eV, as a mean over polarisations.", "Some polarisation reaches 1 per μm at 1.14 eV, and at 1.38 eV all of them do, a spread of 0.24 eV.", "Up to 8 eV, the mean ε₂, smoothed, has a peak of 24 at 3.2 eV.", "Light of 589 nm lies above the direct gap, so the index there is the real part of a complex one, which we haven't tested and which can change fast with the wavelength. The mean index doesn't rise from 656 nm to 486, where it is 5.39 and 4.49, so it has no Abbe number.", "Sunlight (AM1.5G) offers 45.2 mA/cm² above the band gap of 1.06 eV, of which a film 500 nm thick on a mirror, with no reflection at its front, absorbs 42.3. With only the radiative loss of a perfect absorber with that gap, a film's efficiency would be 29.9%.", "The remaining notes are on the crystal's structure and ground state.", "The crystal lies 14 meV per atom above another structure of this formula, a measured one (COD 9011471) in space group P2_1/c, whose strongest bonds, judged by their lengths, form layers.", "At its size, the gap in r²SCAN+rVV10 is typically 20 to 40% too narrow, by our tests, and can be under half the real one."]}, "run_times": {"this_property": ["HSE06 single point with band energies (10 atoms, 81 k-points, bands at 9 k-points): 3.0 min on 16 vCPUs (AMD EPYC).", "r²SCAN+rVV10 single point with independent-particle optics, 2 runs (10 atoms, 144 k-points): 43 s (1 k-point for the optics, 16 empty bands) and 32 min (45 empty bands) on 4 vCPUs (Intel Xeon).", "Together these used 3.0 vCPU-hours."]}}